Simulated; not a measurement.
{"formula": "Ni3Pt2Ga2", "space_group": "C2/m", "property": "electric field gradients and quadrupole couplings", "method": {"name": "r²SCAN", "program": "our DFT code", "known_error": "These runs use our DFT code's usual PAW data, as the ground state did."}, "notes": ["The gradients are for atoms at rest. Vzz is the tensor's principal value of largest size. A coupling is the size of eQVzz/h, for the isotope's tabulated quadrupole moment Q (Stone, IAEA, INDC(NDS)-0833, 2021). A site's number counts its element's sites in the structure's order.", "Spin–orbit coupling is left out, which can move the gradients at and beside Pt. In our tests it moved some heavy elements' by next to nothing, and Bi's in Bi₂Se₃ by over half.", "We haven't compared a gradient at Pt with measurement, so the known error doesn't cover it.", "The gradients are those of the magnetic state, whose order, uneven filling of the orbitals or slight distortion can give a site a gradient or an asymmetry that the structure's symmetry forbids. Where it makes a site's atoms differ, the largest is given. An NQR line leaves out the hyperfine field of that order, which would split it.", "The remaining notes are on the crystal's structure and ground state.", "r²SCAN can give a metal moments that are too large, or that the real one lacks, and can choose the wrong order."], "caution": "Some of these results are doubtful; see the notes after them.", "structure": {"cell": {"a": 8.563, "b": 3.491, "c": 6.101, "beta": 93.65}, "sites": [["Ni", "2a", 0, 0, 0], ["Ni", "4i", 0.2978, 0, 0.8822], ["Pt", "4i", 0.4123, 0, 0.2895], ["Ga", "4i", 0.1319, 0, 0.3882]], "relaxed_in": "r²SCAN", "starting_structure": "a calculated one from the Alexandria database"}, "values": {"sites": {"Ni1": {"Vzz_1e21_V_per_m2": -4.11, "asymmetry": 0.88, "isotope": "61Ni", "quadrupole_coupling_size_MHz": 16.1, "highest_NQR_line_MHz": 9.02}, "Ni2": {"Vzz_1e21_V_per_m2": 1.2, "asymmetry": 0.97, "isotope": "61Ni", "quadrupole_coupling_size_MHz": 4.69, "highest_NQR_line_MHz": 2.69}, "Pt": {"Vzz_1e21_V_per_m2": -9.03, "asymmetry": 0.93, "Vzz_axis": "at 44° to its shortest bond (to Ga)"}, "Ga": {"Vzz_1e21_V_per_m2": -3.36, "asymmetry": 0.56, "isotope": "69Ga", "quadrupole_coupling_size_MHz": 13.9, "highest_NQR_line_MHz": 7.31}}}, "ground_state": {"method": "r²SCAN", "program": "our DFT code", "energy_above_hull_meV_per_atom": 114, "magnetic_order": "ferromagnetic", "kind_of_order_is_decided_in_this_method": false}, "notes_on_the_results": {"notes": ["By Löwdin's projections in our DFT code, Pt's d orbitals hold 9.05 electrons, and dxy + dx²−y² − (dxz + dyz)/2 − dz² is +0.02, with z along the axis of Vzz. These counts move charge from anions to cations, so they compare only between sites with like neighbours, and to about 0.03 electron. A positive imbalance makes Vzz more positive, but uneven p orbitals, which aren't counted, often outweigh it.", "The gradient at Pt is what is left of large parts that cancel.", "The gradient at Ni1 and Ni2 is less sure than the known error says. In our repeats of gradients over 0.3 × 10²¹ V/m² that passed our other checks, our DFT code's and VASP's sizes differed by over a quarter at 17 of 48 sites of Ni, against 4% of the sites of most other elements.", "At Ni1, Ni2 and Ga, a coarser mesh of k-points may change the gradient by up to a quarter, or by 0.04 × 10²¹ V/m² where it is small.", "Where the asymmetry is near 1, Vzz's sign and axis say little.", "The remaining notes are on the crystal's structure and ground state.", "The magnetic order is undecided, since the lowest states are too close to rank with confidence."]}, "run_times": {"this_property": ["Our DFT code, r²SCAN single point with electric field gradients (7 atoms, 4,752 k-points, spin-polarised): 4.3 min on 16 vCPUs (Intel Xeon).", "Our DFT code, r²SCAN single point with electric field gradients on a coarser k-mesh as a check (7 atoms, 2,160 k-points, spin-polarised): 1.7 min on 16 vCPUs (Intel Xeon).", "Our DFT code, r²SCAN single point (7 atoms, 1,296 k-points, spin-polarised): 1.7 min on 16 vCPUs (Intel Xeon).", "Together these used 2.1 vCPU-hours."]}}